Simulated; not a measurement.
{"formula": "K2CePuO4", "space_group": "P2/m", "property": "orbital make-up of the electronic states", "method": {"name": "r²SCAN+U (U = 1 eV on Ce and 1 eV on Pu), with Löwdin's projections of the states", "program": "dft", "known_error": "We haven't tested it with a U on an f shell, and without a U another choice of orbitals often changes a share by 10 to 60% of itself, and typically moves a centre by 0.1 eV, or by 0.3 for an early metal's d and 0.7 for a metal's p."}, "notes": ["The DFT code projects the states on free atoms' orbitals, made orthogonal by Löwdin's method, and our own script averages over energy, so counts and shares are approximate.", "A shell's centre is the mean energy of the middle 80% of its filled states, over all its element's atoms, and its marks are the means around their 10% and 90% points. Its count includes its share of the bonds, so a formally empty shell has one too.", "What a shell has below the lowest energy that is counted, as in the 2s bands of N, O and F, is left out, so its count can be short.", "Energies are from the valence-band top, and states are counted down to −12 eV, or −17 for K 3p. A shell may have gaps between its marks, so its centre is a mean and needn't be a level. Weight in a distant band can pull a mark far out, and the centre too.", "The U lowers the filled states of the shell that it acts on and raises the empty ones, so these figures depend on its size.", "In reality the 5f states of Pu are much changed by spin–orbit coupling and by correlation, which are left out, so their figures are only a rough guide.", "The shares of the highest filled and the lowest empty state are means over any states that are degenerate with them. Those within 0.3 eV can differ, since a flatter band nearby can outweigh that state.", "The rest of the states lies in shells that aren't named, such as most elements' outer s, or in no orbital, as between the atoms. Most metals' empty p shells aren't projected on, so their neighbours' counts and shares take in part of that weight.", "The d shells of Ce and Pu are wide enough to take in part of the neighbours' states, so their weight in the filled states can be too high.", "These states are calculated without spin–orbit coupling, which would split Ce 4f.", "The remaining notes are on the crystal's structure and ground state.", "In our tests on UO₂, CeO₂ and CeF₃, the gap in r²SCAN+U was about 1 to 3 eV too narrow (against the measured gaps in Chen and Kaltsoyannis, J. Phys. Chem. C 126, 11426, 2022; Lukens et al., Chemical Science, 2023; and Itoh et al., Journal of Luminescence, 2009).", "r²SCAN+U can choose the wrong magnetic order, or give one to a crystal that really has none."], "caution": "The crystal's structure or ground state is in some doubt; see the notes after the results.", "values": {"filled_shells": {"K 3p": {"electrons_per_atom": 5.9, "centre_eV": -15.35, "lower_mark_eV": -15.6, "upper_mark_eV": -15.2}, "Ce 5d": {"electrons_per_atom": 1.2, "centre_eV": -4.54, "lower_mark_eV": -5.2, "upper_mark_eV": -3.4}, "Ce 4f": {"electrons_per_atom": 1.2, "centre_eV": -0.5, "lower_mark_eV": -3.7, "upper_mark_eV": 0.0}, "Pu 6d": {"electrons_per_atom": 1.2, "centre_eV": -4.55, "lower_mark_eV": -5.2, "upper_mark_eV": -3.7}, "Pu 5f": {"electrons_per_atom": 5.2, "centre_eV": -1.19, "lower_mark_eV": -3.3, "upper_mark_eV": -0.6}, "O 2p": {"electrons_per_atom": 4.9, "centre_eV": -4.11, "lower_mark_eV": -5.0, "upper_mark_eV": -3.4}}, "shares_within_0.3_eV_of_the_valence_band_top_percent": {"Ce 4f": 95, "Pu 5f": 3, "O 2p": 1, "the rest": 1}, "shares_within_0.3_eV_of_the_conduction_band_bottom_percent": {"Pu 5f": 70, "Ce 5d": 9, "Pu 6d": 9, "Ce 4f": 4, "O 2p": 3, "the rest": 6}, "shares_of_the_highest_filled_state_percent": {"Ce 4f": 99, "Pu 5f": 1}, "shares_of_the_lowest_empty_state_percent": {"Pu 6d": 50, "Ce 5d": 22, "O 2p": 7, "the rest": 21}, "other_spins_edge_below_the_valence_band_top_eV": 3.18, "other_spins_edge_above_the_conduction_band_bottom_eV": 0.37, "top_and_bottom_have_opposite_spins": false}, "structure": {"cell": {"a": 6.309, "b": 3.625, "c": 6.559, "beta": 108.89}, "sites": [["K", "1a", 0, 0, 0], ["K", "1e", 0.5, 0.5, 0], ["Ce", "1f", 0, 0.5, 0.5], ["Pu", "1g", 0.5, 0, 0.5], ["O", "2m", 0.2331, 0, 0.6929], ["O", "2n", 0.2725, 0.5, 0.3096]], "relaxed_in": "r²SCAN+U (U = 1 eV on Ce and 1 eV on Pu)", "starting_structure": "a calculated one from the Alexandria database"}, "ground_state": {"method": "r²SCAN+U", "program": "dft", "energy_above_hull_meV_per_atom": 0, "magnetic_order": "ferromagnetic", "kind_of_order_is_decided_in_this_method": false}, "notes_on_the_results": {"notes": ["The highest energy at which K 3p holds most of the states is −15.10 eV, and the next band begins 9.35 eV above that.", "The remaining notes are on the crystal's structure and ground state.", "The ground state's moments on plutonium are the spins alone, without the orbital moments that spin–orbit coupling brings. The real moments on plutonium, and their order, may be quite different, or they may vanish.", "The magnetic order is undecided, since the lowest states are too close to rank with confidence.", "The gap depends on the order: in r²SCAN+U and on the same k-points, another state, with opposed spins and no net moment, has a gap that is 0.14 eV wider.", "The electrons with a U may settle in several states, and this is the lowest that a search found in this cell."]}, "run_times": {"this_property": ["r²SCAN+U single point with density of states (8 atoms, 140 k-points, 1,350-point k-mesh for the density of states, spin-polarised): 57 s on 16 vCPUs (Intel Xeon)."]}}